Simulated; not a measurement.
{"formula": "Ba4Sr3", "space_group": "P6/mmm", "property": "Bader charges", "method": {"name": "r²SCAN, with Bader's analysis of the density", "program": "our DFT code", "known_error": "In our tests on over 100 crystals, our DFT code's and VASP's mean charges of an element differed by 0.01 e in the median, and by about 0.3 e at most, in perchlorates, where our DFT code's match a calculation with all the electrons."}, "notes": ["Sites are numbered by element in the order of the structure's list, and are given only where an element's atoms differ by 0.05 e or more.", "A Bader charge is not an oxidation state: in a salt it's usually smaller, and in an alloy it also counts how the atoms share the space.", "Our own script averages the atoms' charges, and gives any maximum of the density on a bond between two like atoms of a non-metal or metalloid to those atoms.", "Electrons between the atoms, as in an electride, count as an atom's unless the density has a maximum there."], "caution": "The crystal's structure or ground state is in some doubt; see the notes after the results.", "structure": {"cell": {"a": 8.117, "c": 8.057}, "sites": [["Ba", "2c", "1/3", "2/3", 0], ["Ba", "2e", 0, 0, 0.2443], ["Sr", "3g", 0.5, 0, 0.5]], "relaxed_in": "r²SCAN", "starting_structure": "a calculated one from the Alexandria database"}, "values": {"mean_charges_e": {"Ba": 0.35, "Sr": -0.44}, "charges_of_unlike_sites_e": {"Ba1": 0.54, "Ba2": 0.15}, "mean_basin_volumes_Å3": {"Ba": 62.2, "Sr": 69.9}, "electrons_outside_the_atoms_per_formula_unit": 0.05}, "ground_state": {"method": "r²SCAN", "program": "our DFT code", "energy_above_hull_meV_per_atom": 32, "magnetic_order": "ferromagnetic"}, "notes_on_the_results": {"notes": ["The density has maxima away from the nuclei, whose 0.05 electrons per formula unit belong to no atom.", "The remaining notes are on the crystal's structure and ground state.", "DFT often gives a metal weak moments that the real one lacks, so this one's may not be real."]}, "run_times": {"this_property": ["Our DFT code, r²SCAN single point with Bader charges (7 atoms, 6×6×6 k-mesh, spin-polarised): 17 min on 4 vCPUs (Intel Xeon)."]}}